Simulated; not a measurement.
{"formula": "CsTbSiS4", "space_group": "P2_12_12_1", "property": "lattice thermal conductivity", "of": {"temperature_K": 300}, "method": {"name": "the phonons' Boltzmann equation with three-phonon, four-phonon and isotope scattering, and wave-like tunnelling between branches, on forces from r²SCAN+rVV10", "program": "Our DFT code, phono3py 4.13 and FourPhonon 1.3, with our own scripts for the force constants", "known_error": "In our test of r²SCAN near 300 K on 44 crystals that are bonded in three dimensions, it lay typically 13% above single crystals' measured values and 50% above polycrystals', and one in ten was off by a factor of 2."}, "notes": ["The conductivity is a mean over directions, for the perfect lattice as it is at 0 K, whether or not that survives to this temperature.", "The force constants were fitted to the forces in 70 randomly displaced supercells, with Born charges found by perturbation theory in our DFT code with r²SCAN.", "The strongest bonds set the cubic forces' share, which says little of a loosely held atom.", "The carriers' medians are weighted by the heat that each mode carries, and that of the free path needn't be the product of the other two. These medians follow whichever modes still carry the heat, so more scattering can raise them.", "The carriers' speed along a direction is only its part that way, and the figures that name no direction are of the mean.", "Branches are counted from the lowest at each wavevector.", "The phonons' mesh has 189 wavevectors, and a listed mode's share of the heat is that of all its equivalent wavevectors together. The modes nearest Γ also stand for the longer waves that the mesh misses, so their shares, and those of the lowest frequencies, depend on the mesh.", "Tunnelling between branches is in the conductivity, and is left out of the shares of the heat and of the medians.", "The 4f levels of Tb, which scatter phonons and hold heat in a real crystal, are left out.", "An element's sites are numbered in the order in which the structure lists them.", "Wavevectors q are in the reciprocal axes of the conventional cell.", "Our tests of these vibrations against measurement had no crystal with a partly filled 4f shell in the core.", "The remaining notes are on the crystal's structure and ground state.", "Tb is calculated as trivalent, with its 4f electrons held in the core, so their moment and levels are left out. Its PAW file is pslibrary's, regenerated with an added f projector that was set by agreement with VASP.", "The gap in r²SCAN+rVV10 is usually too narrow, but the 4f levels that are left out, above all Pr's and Tb's, can really lie inside a wide gap, and make the real one narrower still."], "structure": {"cell": {"a": 6.318, "b": 6.667, "c": 17.575}, "sites": [["Cs", "4a", -0.0016, 0.01, 0.0315], ["Tb", "4a", 0.2072, 0.5177, 0.7281], ["Si", "4a", 0.2102, 0.0196, 0.3337], ["S", "4a", 0.0547, 0.5153, 0.0945], ["S", "4a", 0.0666, 0.7477, 0.8544], ["S", "4a", 0.1043, 0.246, 0.8456], ["S", "4a", 0.111, 0.0722, 0.2202]], "relaxed_in": "r²SCAN+rVV10", "starting_structure": "a measured one from the Crystallography Open Database"}, "values": {"conductivity_W_per_m_K": 1.1, "conductivity_by_axis_W_per_m_K": {"a": 1.0, "b": 1.6, "c": 0.53}, "isotopically_pure_conductivity_W_per_m_K": 1.1, "conductivity_in_100_nm_grains_W_per_m_K": 0.87, "conductivity_by_axis_within_one_100_nm_grain_W_per_m_K": {"a": 0.85, "b": 1.4, "c": 0.41}, "frequency_below_which_heat_is_carried_in_100_nm_grains_cm-1": {"50%": 43, "90%": 148}, "percent_of_heat_by_the_lowest_three_branches_in_100_nm_grains": 28, "lattice_thermal_diffusivity_mm2_per_s": 0.77, "isochoric_heat_capacity_MJ_per_m3_K": 1.39, "heat_carriers": {"median_free_path_nm": 14, "median_speed_km_per_s": 1.6, "median_lifetime_ps": 9.3, "percent_of_heat_capacity_that_carries_half_the_heat": 1.3}, "heat_carriers_along_the_best_direction": {"median_speed_km_per_s": 1.3, "median_lifetime_ps": 9.0, "percent_of_heat_capacity_that_carries_half_the_heat": 1.1}, "heat_carriers_along_the_worst_direction": {"median_speed_km_per_s": 1.1, "median_lifetime_ps": 14, "percent_of_heat_capacity_that_carries_half_the_heat": 0.23}, "frequency_below_which_heat_is_carried_cm-1": {"50%": 36, "90%": 117}, "percent_of_heat_by_frequency_cm-1": {"0 to 20": 16, "20 to 40": 38, "40 to 60": 29, "60 to 80": 5, "80 to 100": 2, "100 to 120": 1, "120 to 140": 1, "140 to 160": 1, "160 to 180": 1, "180 to 200": 1, "over 200": 5}, "percent_of_heat_by_branch": {"1": 13, "2": 15, "3": 6, "4": 9, "5": 15, "6": 5, "7 to 84": 38}, "modes_that_carry_the_most_heat": [{"branch": 5, "at": "q = (0, 1/7, 1/3)", "equivalent_wavevectors": 4, "frequency_cm-1": 34, "speed_km_per_s": 2.9, "lifetime_ps": 19, "percent_of_heat": 3.4}, {"branch": 5, "at": "q = (1/9, 1/7, 1/3)", "equivalent_wavevectors": 8, "frequency_cm-1": 36, "speed_km_per_s": 2.5, "lifetime_ps": 12, "percent_of_heat": 2.7}, {"branch": 4, "at": "q = (0, 1/7, 0)", "equivalent_wavevectors": 2, "frequency_cm-1": 29, "speed_km_per_s": 3.3, "lifetime_ps": 19, "percent_of_heat": 2.6}, {"branch": 2, "at": "q = (1/9, 0, 0)", "equivalent_wavevectors": 2, "frequency_cm-1": 12, "speed_km_per_s": 2.0, "lifetime_ps": 60, "percent_of_heat": 2.3}, {"branch": 1, "at": "q = (0, 1/7, 0)", "equivalent_wavevectors": 2, "frequency_cm-1": 13, "speed_km_per_s": 2.0, "lifetime_ps": 45, "percent_of_heat": 2.3}, {"branch": 2, "at": "q = (1/9, 1/7, 1/3)", "equivalent_wavevectors": 8, "frequency_cm-1": 24, "speed_km_per_s": 2.0, "lifetime_ps": 14, "percent_of_heat": 1.9}, {"branch": 2, "at": "q = (1/9, 0, 1/3)", "equivalent_wavevectors": 4, "frequency_cm-1": 19, "speed_km_per_s": 1.9, "lifetime_ps": 27, "percent_of_heat": 1.9}, {"branch": 2, "at": "q = (0, 0, 1/3)", "equivalent_wavevectors": 2, "frequency_cm-1": 11, "speed_km_per_s": 1.6, "lifetime_ps": 61, "percent_of_heat": 1.9}], "heat_capacity_weighted_anharmonic_linewidth_percent_of_frequency": 2.0, "cubic_forces_at_classical_thermal_displacements_percent_of_harmonic": 17, "four_phonon_percent_of_heat_carrying_phonons_scattering": 9, "tunnelling_percent_of_conductivity": 9}, "ground_state": {"method": "r²SCAN+rVV10", "program": "our DFT code", "energy_above_hull_meV_per_atom": 0, "magnetic_order_without_4f_moments": "none"}, "notes_on_the_results": {"notes": ["The conductivity would be 10% higher without four-phonon scattering, and 2% lower in the relaxation-time approximation.", "Our own correction for the longest sound waves, which phono3py's mesh samples poorly, gives 12% of the conductivity.", "The grains' walls are taken to scatter every phonon. The conductivity in grains includes 0.10 W/(m K) of tunnelling, which was calculated again with the walls' scattering added to the modes' widths. The values by axis within one grain include tunnelling.", "Tunnelling isn't calculated again for the mean values without four-phonon scattering and with one isotope of each element, but is held at 0.10 W/(m K).", "By the fitted force constants, the lowest optical mode at Γ is 20 cm⁻¹, moving the atoms mostly along a, with 52% of its kinetic energy on Tb and 39% on S (10% on S4); and the lowest mode of the waves that double the cell, at q = (0, 0, 1/2), is 13 cm⁻¹, moving the atoms mostly along a, with 39% of its kinetic energy on Tb, 31% on S and 24% on Cs. Under 40 cm⁻¹ the fit can be off by tens of cm⁻¹, and can hide a weak instability. A mode can be low because its atoms are heavy, so these shares needn't show which atom is held most loosely.", "A separate calculation of its harmonic spectrum, by frozen waves, found no imaginary mode at its own wavevectors."]}, "run_times": {"this_property": ["Drawing of randomly displaced supercells: 3 s on 4 vCPUs (AMD EPYC).", "Our DFT code, r²SCAN+rVV10 single point, 74 runs: from 9 s (84 atoms, 3 k-points) to 77 s (140 atoms, 8 k-points) on 16 vCPUs (AMD EPYC), summing to 34 min.", "Our DFT code, r²SCAN DFPT permittivity and Born charges with their ground state (28 atoms, 12 k-points, 72-point k-mesh for the field's response in a reduced basis): 6.3 min on 16 vCPUs (AMD EPYC).", "phono3py and FourPhonon, phonon Boltzmann transport with three-phonon scattering and randomly sampled four-phonon processes, after a fit of force constants to given forces (28 atoms, 189 three-phonon q-points): 8.8 min on 16 vCPUs (AMD EPYC).", "Together these used 13 vCPU-hours."]}}